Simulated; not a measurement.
{"series": "Guests between the atoms in PbZrO3 (Pbam)", "what_changes": "the guest", "about": "These values are gathered from the members' own records, and the series may have further members that aren't given here. A pair of members is compared in the methods that have both. The methods disagree on it if two put it in opposite orders, each by more than any stated margin, and it's otherwise too close to tell if one is within that margin. Signs are counted likewise. A percentage is null where the mean size is within the margin. Agreement between methods doesn't show that they're right.", "quantities": [{"quantity": "the donor level, at which it stops being positive, in eV below the conduction-band bottom", "methods_and_checks": ["Each member is one guest atom in a supercell at one k-point, corrected for the cell's size, and usually by a larger cell in r²SCAN, which in narrow gaps has four. With VASP its structures were searched for in PBEsol and relaxed in r²SCAN, with rVV10 where that is named. The hybrids HSE06 and DD-RSH-CAM, in our DFT code, start mainly from those and from each other's, and r²SCAN's levels are set against HSE06's band edges, so the three aren't independent. Spin–orbit coupling is left out. Where an element has several sites, members may be on different ones. A value that isn't settled is left out, and the members' own records have further doubts. On 104 measured levels r²SCAN was 14% of the gap off on average, which passed our mark. It missed on 3d metals on a site and in Ge. On 105 measured levels HSE06 was 13% of the gap off on average, which passed our mark. It missed on 3d metals on a site, on interstitials and in Ge. On 98 measured levels DD-RSH-CAM was 16% of the gap off on average, which passed our mark. It missed on 3d metals on a site, on interstitials, in Ge, on single acceptors, on interstitial hydrogen and on 3d metals. The tests of the method as it's run here weren't blind: the calculation, and our rules for which values count, were refined after results on those cases had been seen, though nothing was fitted to them. In earlier blind tests against measurement, all three passed our mark on hydrogen and missed it on single donors, and r²SCAN passed it on 3d metals and missed it on single acceptors. A level in the gap is never negative, so the tally of signs says nothing here."], "members": [{"member": "H", "note": "It is (+1/−1) in r²SCAN and HSE06. It isn't settled in DD-RSH-CAM. The host is probably unstable at 0 K.", "r²SCAN": 0.92, "HSE06": 0.88}, {"member": "Li", "note": "None is counted, though there may be one, in each method. The host is probably unstable at 0 K."}, {"member": "C", "note": "It is (+4/−2) in r²SCAN and HSE06. It isn't settled in DD-RSH-CAM. The host is probably unstable at 0 K. It was also given starting structures that our other runs suggested, which other members may have lacked. At a charge of −4 it has taken one O's site in r²SCAN, so the atom without a site is the host's.", "r²SCAN": 1.38, "HSE06": 1.35}, {"member": "N", "note": "It is (+3/0) in r²SCAN and HSE06. It isn't settled in DD-RSH-CAM. The host is probably unstable at 0 K. It was also given starting structures that our other runs suggested, which other members may have lacked. At a charge of −3 it has taken one O's site in r²SCAN, so the atom without a site is the host's.", "r²SCAN": 2.61, "HSE06": 2.52}, {"member": "Na", "note": "None is counted, though there may be one, in r²SCAN and HSE06. It isn't settled in DD-RSH-CAM. The host is probably unstable at 0 K."}, {"member": "Mg", "note": "None is counted, though there may be one, in r²SCAN and HSE06. It isn't settled in DD-RSH-CAM. The host is probably unstable at 0 K."}, {"member": "P", "note": "It is (+3/−1) in r²SCAN. It isn't settled in HSE06 and DD-RSH-CAM. The host is probably unstable at 0 K.", "r²SCAN": 1.27}, {"member": "Mn", "note": "It is (+1/−4) in r²SCAN and HSE06. It isn't settled in DD-RSH-CAM. The host is probably unstable at 0 K.", "r²SCAN": 0.41, "HSE06": 0.5}, {"member": "Co", "note": "It isn't settled in HSE06 and DD-RSH-CAM. The host is probably unstable at 0 K.", "r²SCAN": 0.83}, {"member": "Cu", "note": "It is (+1/−1) in r²SCAN and HSE06. It isn't settled in DD-RSH-CAM. The host is probably unstable at 0 K. At a charge of −3 the larger supercell gave no usable energy for its lowest state.", "r²SCAN": 0.38, "HSE06": 0.4}, {"member": "As", "note": "It is (+2/−1) in r²SCAN and HSE06. It isn't settled in DD-RSH-CAM. The host is probably unstable at 0 K.", "r²SCAN": 1.53, "HSE06": 1.49}, {"member": "Ru", "note": "It isn't settled in DD-RSH-CAM. The host is probably unstable at 0 K.", "r²SCAN": 1.36, "HSE06": 1.28}, {"member": "Ag", "note": "It is (+1/−1) in r²SCAN and HSE06. It isn't settled in DD-RSH-CAM. The host is probably unstable at 0 K.", "r²SCAN": 0.55, "HSE06": 0.53}, {"member": "Pt", "note": "It is (+2/0) in r²SCAN and HSE06. It isn't settled in DD-RSH-CAM. The host is probably unstable at 0 K.", "r²SCAN": 1.93, "HSE06": 1.85}, {"member": "Au", "note": "It is (+1/−1) in r²SCAN and HSE06. It isn't settled in DD-RSH-CAM. The host is probably unstable at 0 K.", "r²SCAN": 1.16, "HSE06": 1.09}], "agreement": {"margin": 0.05, "HSE06 against r²SCAN": {"on_each_member's_sign": {"agree": 10, "disagree": 0}, "on_each_pair's_order": {"agree": 42, "disagree": 0, "too_close_to_tell": 3}, "mean_difference": -0.034, "mean_absolute_difference_as_percent_of_the_mean_size": 4.6, "mean_absolute_difference_in_changes_between_members_as_percent_of_their_mean_size": 7.4}}}, {"quantity": "the acceptor level, at which it turns negative, in eV above the valence-band top", "methods_and_checks": ["Each member is one guest atom in a supercell at one k-point, corrected for the cell's size, and usually by a larger cell in r²SCAN, which in narrow gaps has four. With VASP its structures were searched for in PBEsol and relaxed in r²SCAN, with rVV10 where that is named. The hybrids HSE06 and DD-RSH-CAM, in our DFT code, start mainly from those and from each other's, and r²SCAN's levels are set against HSE06's band edges, so the three aren't independent. Spin–orbit coupling is left out. Where an element has several sites, members may be on different ones. A value that isn't settled is left out, and the members' own records have further doubts. On 104 measured levels r²SCAN was 14% of the gap off on average, which passed our mark. It missed on 3d metals on a site and in Ge. On 105 measured levels HSE06 was 13% of the gap off on average, which passed our mark. It missed on 3d metals on a site, on interstitials and in Ge. On 98 measured levels DD-RSH-CAM was 16% of the gap off on average, which passed our mark. It missed on 3d metals on a site, on interstitials, in Ge, on single acceptors, on interstitial hydrogen and on 3d metals. The tests of the method as it's run here weren't blind: the calculation, and our rules for which values count, were refined after results on those cases had been seen, though nothing was fitted to them. In earlier blind tests against measurement, all three passed our mark on hydrogen and missed it on single donors, and r²SCAN passed it on 3d metals and missed it on single acceptors. A level in the gap is never negative, so the tally of signs says nothing here."], "members": [{"member": "H", "note": "It is (+1/−1) in r²SCAN and HSE06. It isn't settled in DD-RSH-CAM. The host is probably unstable at 0 K.", "r²SCAN": 2.94, "HSE06": 3.05}, {"member": "Li", "note": "None is counted, though there may be one, in each method. The host is probably unstable at 0 K."}, {"member": "C", "note": "It is (+4/−2) in r²SCAN and HSE06. It isn't settled in DD-RSH-CAM. The host is probably unstable at 0 K. It was also given starting structures that our other runs suggested, which other members may have lacked. At a charge of −4 it has taken one O's site in r²SCAN, so the atom without a site is the host's.", "r²SCAN": 2.47, "HSE06": 2.58}, {"member": "N", "note": "It isn't settled in DD-RSH-CAM. The host is probably unstable at 0 K. It was also given starting structures that our other runs suggested, which other members may have lacked. At a charge of −3 it has taken one O's site in r²SCAN, so the atom without a site is the host's.", "r²SCAN": 1.71, "HSE06": 1.72}, {"member": "Na", "note": "None is counted, though there may be one, in r²SCAN and HSE06. It isn't settled in DD-RSH-CAM. The host is probably unstable at 0 K."}, {"member": "Mg", "note": "None is counted, though there may be one, in r²SCAN and HSE06. It isn't settled in DD-RSH-CAM. The host is probably unstable at 0 K."}, {"member": "P", "note": "It is (+3/−1) in r²SCAN. It isn't settled in HSE06 and DD-RSH-CAM. The host is probably unstable at 0 K.", "r²SCAN": 2.58}, {"member": "Mn", "note": "It is (+1/−4) in r²SCAN and HSE06. It isn't settled in DD-RSH-CAM. The host is probably unstable at 0 K.", "r²SCAN": 3.44, "HSE06": 3.42}, {"member": "Co", "note": "It isn't settled in HSE06 and DD-RSH-CAM. The host is probably unstable at 0 K.", "r²SCAN": 3.21}, {"member": "Cu", "note": "It is (+1/−1) in r²SCAN and HSE06. It isn't settled in DD-RSH-CAM. The host is probably unstable at 0 K. At a charge of −3 the larger supercell gave no usable energy for its lowest state.", "r²SCAN": 3.48, "HSE06": 3.52}, {"member": "As", "note": "It is (+2/−1) in r²SCAN and HSE06. It isn't settled in DD-RSH-CAM. The host is probably unstable at 0 K.", "r²SCAN": 2.33, "HSE06": 2.44}, {"member": "Ru", "note": "It is (0/−2) in r²SCAN and HSE06. It isn't settled in DD-RSH-CAM. The host is probably unstable at 0 K.", "r²SCAN": 3.15, "HSE06": 3.26}, {"member": "Ag", "note": "It is (+1/−1) in r²SCAN and HSE06. It isn't settled in DD-RSH-CAM. The host is probably unstable at 0 K.", "r²SCAN": 3.31, "HSE06": 3.4}, {"member": "Pt", "note": "It is (0/−2) in r²SCAN and HSE06. It isn't settled in DD-RSH-CAM. The host is probably unstable at 0 K.", "r²SCAN": 3.19, "HSE06": 3.34}, {"member": "Au", "note": "It is (+1/−1) in r²SCAN and HSE06. It isn't settled in DD-RSH-CAM. The host is probably unstable at 0 K.", "r²SCAN": 2.69, "HSE06": 2.83}], "agreement": {"margin": 0.05, "HSE06 against r²SCAN": {"on_each_member's_sign": {"agree": 10, "disagree": 0}, "on_each_pair's_order": {"agree": 42, "disagree": 0, "too_close_to_tell": 3}, "mean_difference": 0.085, "mean_absolute_difference_as_percent_of_the_mean_size": 3.1, "mean_absolute_difference_in_changes_between_members_as_percent_of_their_mean_size": 9.6}}}, {"quantity": "formation energy from the elements at 0 K, with the Fermi level in mid-gap, in eV", "methods_and_checks": ["The guest comes from its element at 0 K, and any atom that it replaces returns to its own, so no compound limits their chemical potentials. The Fermi level is in the middle of HSE06's gap, and each method has its own lowest charge there. The elements have r²SCAN's structures and magnetic orders in each method, but for weak moments and moves worth under 0.05 eV, and any change that r²SCAN found in a larger supercell is added in each. Unless it's noted otherwise, the r²SCAN and rev-vdW-DF2 values are VASP's, shifted by our DFT code's difference from it on single points in r²SCAN. The HSE06 value comes from the same code and supercells as its levels, with no dispersion forces. The rev-vdW-DF2 value comes from single points in VASP on r²SCAN's structures and spins, at each charge within 0.5 eV of the lowest in r²SCAN. HSE06's and rev-vdW-DF2's formation energies haven't been checked against measurements."], "members": [{"member": "H", "note": "The host is probably unstable at 0 K.", "r²SCAN": 0.01, "HSE06": -0.09, "rev-vdW-DF2": 0.15}, {"member": "Li", "note": "The host is probably unstable at 0 K.", "r²SCAN": -1.45, "HSE06": -1.46, "rev-vdW-DF2": -1.26}, {"member": "C", "note": "The shift of VASP's values is 0.23 eV downwards. The host is probably unstable at 0 K. It was also given starting structures that our other runs suggested, which other members may have lacked. At a charge of −4 it has taken one O's site in r²SCAN, so the atom without a site is the host's.", "r²SCAN": 2.17, "HSE06": 1.86, "rev-vdW-DF2": 2.37}, {"member": "N", "note": "The host is probably unstable at 0 K. It was also given starting structures that our other runs suggested, which other members may have lacked. At a charge of −3 it has taken one O's site in r²SCAN, so the atom without a site is the host's.", "r²SCAN": 3.21, "HSE06": 3.3, "rev-vdW-DF2": 2.95}, {"member": "Na", "note": "The host is probably unstable at 0 K.", "r²SCAN": 0.01, "HSE06": 0.18, "rev-vdW-DF2": 0.28}, {"member": "Mg", "note": "The host is probably unstable at 0 K.", "r²SCAN": -1.61, "HSE06": -1.6, "rev-vdW-DF2": -1.19}, {"member": "Al", "note": "The host is probably unstable at 0 K.", "r²SCAN": -2.08, "HSE06": -2.13, "rev-vdW-DF2": -1.59}, {"member": "P", "note": "The charge in mid-gap is +5 in r²SCAN, +3 in rev-vdW-DF2. The host is probably unstable at 0 K.", "r²SCAN": 1.17, "rev-vdW-DF2": 1.65}, {"member": "Mn", "note": "HSE06's value rests on elemental Mn, and a hybrid is poorly suited to a magnetic metal. The host is probably unstable at 0 K.", "r²SCAN": -0.8, "HSE06": -1.18, "rev-vdW-DF2": 0.1}, {"member": "Co", "note": "The host is probably unstable at 0 K.", "r²SCAN": 1.08, "rev-vdW-DF2": 1.67}, {"member": "Cu", "note": "The host is probably unstable at 0 K. At a charge of −3 the larger supercell gave no usable energy for its lowest state.", "r²SCAN": 1.27, "HSE06": 1.2, "rev-vdW-DF2": 1.35}, {"member": "As", "note": "The host is probably unstable at 0 K.", "r²SCAN": 2.99, "HSE06": 2.92, "rev-vdW-DF2": 3.08}, {"member": "Ru", "note": "The charge in mid-gap is +2 in r²SCAN, +2 in HSE06, +1 in rev-vdW-DF2. HSE06's value rests on elemental Ru, and a hybrid is poorly suited to a metal with partly filled d bands. The host is probably unstable at 0 K.", "r²SCAN": 2.43, "HSE06": 1.95, "rev-vdW-DF2": 2.8}, {"member": "Ag", "note": "The host is probably unstable at 0 K.", "r²SCAN": 2.31, "HSE06": 2.4, "rev-vdW-DF2": 2.36}, {"member": "Pt", "note": "The host is probably unstable at 0 K.", "r²SCAN": 2.51, "rev-vdW-DF2": 2.43}, {"member": "Au", "note": "The host is probably unstable at 0 K.", "r²SCAN": 2.87, "HSE06": 3.01, "rev-vdW-DF2": 2.85}], "agreement": {"margin": 0.1, "all methods": {"on_each_member's_sign": {"agree": 13, "disagree": 0, "too_close_to_tell": 3}, "on_each_pair's_order": {"agree": 104, "disagree": 3, "too_close_to_tell": 13}}, "rev-vdW-DF2 against r²SCAN": {"on_each_member's_sign": {"agree": 13, "disagree": 0, "too_close_to_tell": 3}, "on_each_pair's_order": {"agree": 107, "disagree": 2, "too_close_to_tell": 11}, "mean_difference": 0.244, "mean_absolute_difference_as_percent_of_the_mean_size": 16.6, "mean_absolute_difference_in_changes_between_members_as_percent_of_their_mean_size": 16.0}, "HSE06 against r²SCAN": {"on_each_member's_sign": {"agree": 11, "disagree": 0, "too_close_to_tell": 2}, "on_each_pair's_order": {"agree": 74, "disagree": 1, "too_close_to_tell": 3}, "mean_difference": -0.0746, "mean_absolute_difference_as_percent_of_the_mean_size": 8.5, "mean_absolute_difference_in_changes_between_members_as_percent_of_their_mean_size": 10.0}}}, {"quantity": "its charge with the Fermi level in mid-gap", "methods_and_checks": ["Each member is one guest atom in a supercell at one k-point, corrected for the cell's size, and usually by a larger cell in r²SCAN, which in narrow gaps has four. With VASP its structures were searched for in PBEsol and relaxed in r²SCAN, with rVV10 where that is named. The hybrids HSE06 and DD-RSH-CAM, in our DFT code, start mainly from those and from each other's, and r²SCAN's levels are set against HSE06's band edges, so the three aren't independent. Spin–orbit coupling is left out. Where an element has several sites, members may be on different ones. A value that isn't settled is left out, and the members' own records have further doubts. On 104 measured levels r²SCAN was 14% of the gap off on average, which passed our mark. It missed on 3d metals on a site and in Ge. On 105 measured levels HSE06 was 13% of the gap off on average, which passed our mark. It missed on 3d metals on a site, on interstitials and in Ge. On 98 measured levels DD-RSH-CAM was 16% of the gap off on average, which passed our mark. It missed on 3d metals on a site, on interstitials, in Ge, on single acceptors, on interstitial hydrogen and on 3d metals. The tests of the method as it's run here weren't blind: the calculation, and our rules for which values count, were refined after results on those cases had been seen, though nothing was fitted to them. In earlier blind tests against measurement, all three passed our mark on hydrogen and missed it on single donors, and r²SCAN passed it on 3d metals and missed it on single acceptors. In the tallies, a charge of 0 or two equal charges count as too close to tell."], "members": [{"member": "H", "note": "The host is probably unstable at 0 K.", "r²SCAN": 1.0, "HSE06": 1.0}, {"member": "Li", "note": "The host is probably unstable at 0 K.", "r²SCAN": 1.0, "HSE06": 1.0, "DD-RSH-CAM": 1.0}, {"member": "C", "note": "The host is probably unstable at 0 K. It was also given starting structures that our other runs suggested, which other members may have lacked. At a charge of −4 it has taken one O's site in r²SCAN, so the atom without a site is the host's.", "r²SCAN": 4.0, "HSE06": 4.0}, {"member": "N", "note": "The host is probably unstable at 0 K. It was also given starting structures that our other runs suggested, which other members may have lacked. At a charge of −3 it has taken one O's site in r²SCAN, so the atom without a site is the host's.", "r²SCAN": -1.0, "HSE06": -1.0}, {"member": "Na", "note": "The host is probably unstable at 0 K.", "r²SCAN": 1.0, "HSE06": 1.0}, {"member": "Mg", "note": "The host is probably unstable at 0 K.", "r²SCAN": 2.0, "HSE06": 2.0}, {"member": "Al", "note": "The host is probably unstable at 0 K.", "r²SCAN": 3.0, "HSE06": 3.0}, {"member": "P", "note": "The host is probably unstable at 0 K.", "r²SCAN": 5.0}, {"member": "Mn", "note": "The host is probably unstable at 0 K.", "r²SCAN": 3.0, "HSE06": 3.0}, {"member": "Co", "note": "The host is probably unstable at 0 K.", "r²SCAN": 2.0}, {"member": "Cu", "note": "The host is probably unstable at 0 K. At a charge of −3 the larger supercell gave no usable energy for its lowest state.", "r²SCAN": 1.0, "HSE06": 1.0}, {"member": "As", "note": "The host is probably unstable at 0 K.", "r²SCAN": 3.0, "HSE06": 3.0}, {"member": "Ru", "note": "The host is probably unstable at 0 K.", "r²SCAN": 2.0, "HSE06": 2.0}, {"member": "Ag", "note": "The host is probably unstable at 0 K.", "r²SCAN": 1.0, "HSE06": 1.0}, {"member": "Pt", "note": "The host is probably unstable at 0 K.", "r²SCAN": 0.0}, {"member": "Au", "note": "The host is probably unstable at 0 K.", "r²SCAN": 1.0, "HSE06": 1.0}], "agreement": {"all methods": {"on_each_member's_sign": {"agree": 13, "disagree": 0}, "on_each_pair's_order": {"agree": 59, "disagree": 0, "too_close_to_tell": 19}}, "HSE06 against r²SCAN": {"on_each_member's_sign": {"agree": 13, "disagree": 0}, "on_each_pair's_order": {"agree": 59, "disagree": 0, "too_close_to_tell": 19}, "mean_difference": 0.0, "mean_absolute_difference_as_percent_of_the_mean_size": 0.0, "mean_absolute_difference_in_changes_between_members_as_percent_of_their_mean_size": 0.0}}}, {"quantity": "the distance from the guest to its nearest atom at that charge, in Å", "methods_and_checks": ["It is VASP's, in the first supercell, after a search in PBEsol, and wasn't checked against measurement. Each functional relaxes from the last one's structure, and stops once it's predicted to gain under 8 meV more (16 in r²SCAN, after its first step), so distances may be a few hundredths of an Å off its own minimum, or still the last one's."], "members": [{"member": "H", "note": "The host is probably unstable at 0 K.", "r²SCAN": 0.97}, {"member": "Li", "note": "The host is probably unstable at 0 K.", "r²SCAN": 2.02}, {"member": "C", "note": "The host is probably unstable at 0 K. It was also given starting structures that our other runs suggested, which other members may have lacked. At a charge of −4 it has taken one O's site in r²SCAN, so the atom without a site is the host's.", "r²SCAN": 1.29}, {"member": "N", "note": "The host is probably unstable at 0 K. It was also given starting structures that our other runs suggested, which other members may have lacked. At a charge of −3 it has taken one O's site in r²SCAN, so the atom without a site is the host's.", "r²SCAN": 1.48}, {"member": "Na", "note": "The host is probably unstable at 0 K.", "r²SCAN": 2.16}, {"member": "Mg", "note": "The host is probably unstable at 0 K.", "r²SCAN": 1.97}, {"member": "Al", "note": "The host is probably unstable at 0 K.", "r²SCAN": 1.79}, {"member": "P", "note": "The host is probably unstable at 0 K.", "r²SCAN": 1.53}, {"member": "Mn", "note": "The host is probably unstable at 0 K.", "r²SCAN": 1.88}, {"member": "Co", "note": "The host is probably unstable at 0 K.", "r²SCAN": 1.94}, {"member": "Cu", "note": "The host is probably unstable at 0 K. At a charge of −3 the larger supercell gave no usable energy for its lowest state.", "r²SCAN": 1.91}, {"member": "As", "note": "The host is probably unstable at 0 K.", "r²SCAN": 1.79}, {"member": "Ru", "note": "The host is probably unstable at 0 K.", "r²SCAN": 2.13}, {"member": "Ag", "note": "The host is probably unstable at 0 K.", "r²SCAN": 2.17}, {"member": "Pt", "note": "The host is probably unstable at 0 K.", "r²SCAN": 2.05}, {"member": "Au", "note": "The host is probably unstable at 0 K.", "r²SCAN": 2.06}]}]}